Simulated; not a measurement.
{"formula": "TiTe", "space_group": "P6_3/mmc", "property": "magnetic ground state among collinear orders", "method": {"name": "r²SCAN", "program": "dft", "known_error": "On metals with no moment on V to Ni or in an f shell in our tests, it told rightly whether a magnet has a net moment or is an antiferromagnet in 4 of 7, gave moments to 7 of 18 that have no magnetic order, and made weak magnets' moments several times too large."}, "notes": ["The moments are spins alone, and a site's is that within a sphere whose radius is about 0.4 of its atom's shortest bond.", "The values with spin–orbit coupling rest on a further run, with no atom moved and the spins started along c. All the others leave it out.", "A real form can lie above another if it is made at high pressure or temperature. DFT can also misrank two forms, as r²SCAN puts rutile above anatase, and hcp Co above bcc."], "caution": "Some of these results are doubtful; see the notes after them.", "values": {"magnetic_order": "antiferromagnetic", "kind_of_order_is_decided_in_this_method": false, "net_moment_μB_per_formula_unit": 0.0, "site_moments_μB": {"Ti": [1.33, -1.33]}, "with_spin_orbit": {"sizes_of_spin_moments_μB": {"Ti": 1.34}}, "without_it_on_the_same_k_points": {"sizes_of_spin_moments_μB": {"Ti": 1.33}}, "list_of_orders": [{"order": "the ground state's order (spins opposed in none of the Ti–Ti pairs at 3.47 Å, 2/3 at 3.93 Å and 2/3 at 5.24 Å)", "energy_meV_per_magnetic_atom": -92}, {"order": "spins opposed in half of the Ti–Ti pairs at 3.47 Å, 2/3 at 3.93 Å and half at 5.24 Å", "energy_meV_per_magnetic_atom": -76}, {"order": "spins opposed in all of the Ti–Ti pairs at 3.47 Å, 2/3 at 3.93 Å and 1/3 at 5.24 Å", "energy_meV_per_magnetic_atom": -53}, {"order": "parallel spins", "energy_meV_per_magnetic_atom": 0}]}, "structure": {"cell": {"a": 3.929, "c": 6.933}, "sites": [["Ti", "2a", 0, 0, 0], ["Te", "2c", "1/3", "2/3", 0.25]], "relaxed_in": "r²SCAN", "starting_structure": "a measured one from the Crystallography Open Database"}, "ground_state": {"method": "r²SCAN", "program": "dft", "energy_above_hull_meV_per_atom": 57}, "notes_on_the_results": {"notes": ["By their coarse meshes of k-points, the list's energies can be several meV off.", "Its volume ends 13% larger and its cell's c ends 8% longer than in the measured structure from which it began, which is beyond the usual error.", "Another structure of this formula, one built by analogy with a form of ZrTe, in space group Pnma, lies 15 meV per atom below the crystal.", "The magnetic order is undecided, since the states that were compared may fill their orbitals differently. The values are for the one that ends lowest. Spins are parallel out to 3.47 Å, and opposed in 2/3 of the Ti–Ti pairs at 3.93 Å and in 2/3 at 5.24 Å. The spins form alternating (100) layers, 3.4 Å apart. Only some starts reach its moments, and DFT often gives such a metal moments that the real one lacks, so this one's may not be real.", "This is the lowest state found from 14 collinear starts. The list's distances and energies, per Ti, are from rougher runs with fewer k-points, on one structure close to the final one. With the two compared states relaxed and with the full k-points, this state lies 90 meV per Ti below parallel spins. The list leaves out further states, from +18.5 up.", "This order drops a symmetry axis through the Ti ions, whose partly filled d level can then take a filling of its orbitals that parallel spins may have missed. So its difference from parallel spins may not be a coupling of the spins, and the order is in doubt.", "In its magnetic order, a distortion strains the crystal by up to 0.6%, which is averaged out in the structure that is given."]}}